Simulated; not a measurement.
{"formula": "ZrReSi", "space_group": "P-62m", "property": "plasma frequency and Fermi velocity", "method": {"name": "r²SCAN", "program": "The DFT code and BoltzTraP2 26.3.1", "known_error": "In our tests on 28 metals, its plasma frequencies missed the measured ones by 13% in the median and were mostly too high, most of all in the magnets Fe and FeSn, at 1.7 and 2.6 times the measured."}, "notes": ["BoltzTraP2 interpolated the bands from 294 irreducible k-points. The sums over the Fermi surface are at 300 K, without spin–orbit coupling. The plasma frequency is Drude's, unscreened. All electrons are taken to have one mean free path λ, which isn't calculated. Correlations that make electrons heavier are left out."], "structure": {"cell": {"a": 6.972, "c": 3.423}, "sites": [["Zr", "3f", 0.4035, 0, 0], ["Re", "3g", 0.7461, 0, 0.5], ["Si", "1a", 0, 0, 0], ["Si", "2d", "1/3", "2/3", 0.5]], "relaxed_in": "r²SCAN", "starting_structure": "a calculated one from the Materials Project"}, "values": {"plasma_frequency_eV": 2.25, "rms_fermi_velocity_1e5_m_per_s": 3.7, "resistivity_times_mean_free_path_1e-16_ohm_m2": 37.8, "lowest_plasma_frequency_eV": 1.74, "highest_plasma_frequency_eV": 3.01, "resistivity_times_mean_free_path_along_best_axis_1e-16_ohm_m2": 21.0, "resistivity_times_mean_free_path_along_worst_axis_1e-16_ohm_m2": 63.2}, "ground_state": {"method": "r²SCAN", "program": "dft", "energy_above_hull_meV_per_atom": 0, "magnetic_order": "none"}, "notes_on_the_results": {"notes": ["The plasma frequency is 1.74 eV in the ab plane and 3.01 along c, with a root mean square of 2.25. On their own k-mesh, these sums have 0.23 states per eV and atom at the Fermi level.", "The resistivity times λ is 63.2 × 10⁻¹⁶ Ω m² in the ab plane and 21.0 along c, with a harmonic mean of 37.8."]}, "run_times": {"this_property": ["r²SCAN single point with band energies, 2 runs (9 atoms, 432 k-points): 17 s (bands at 64 k-points) and 30 s (bands at 140 k-points) on 4 vCPUs (AMD EPYC).", "r²SCAN single point with band energies, 3 runs (9 atoms, 432 k-points): from 12 s (bands at 294 k-points) to 17 s (bands at 320 k-points) on 16 vCPUs (AMD EPYC), summing to 44 s.", "BoltzTraP2, band interpolation and Boltzmann transport, 3 runs (9 atoms, 5 bands): from 3 s (64 irreducible k-points) to 4 s (294 irreducible k-points) on 4 vCPUs (AMD EPYC), summing to 10 s.", "Together these used 16 vCPU-minutes."]}}